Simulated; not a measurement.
{"formula": "CoSiF6", "space_group": "R-3", "property": "band gap and magnetic moments under pressure", "method": {"name": "r²SCAN+U (U = 2.3 eV on Co), from cells of slightly less and more volume with the shape and atoms relaxed, at 0 K", "program": "dft", "known_error": "In our tests of r²SCAN on nine mostly stiff crystals without moments, the gap's dE/d ln V was on average 1.0 eV from the measured one and its dE/dP 7 meV per GPa, though a soft crystal's error per GPa can be many times that, and those tests say nothing of a magnet's slopes."}, "notes": ["The remaining notes are on the crystal's structure and ground state.", "In our tests on five chlorides and bromides, the gap in r²SCAN with a U was up to 1.5 eV too narrow. We have tested no fluoride, whose gap may be several eV too narrow.", "r²SCAN+U can choose the wrong magnetic order, or give one to a crystal that really has none."], "caution": "Some of these results are doubtful; see the notes after them.", "values": {"gap_slope_with_pressure_meV_per_GPa": -4.8, "gap_slope_with_log_volume_eV": 0.17, "least_direct_gap_slope_with_log_volume_eV": 0.19, "log_moment_slope_with_log_volume": 0.0, "hydrostatic_bulk_modulus_GPa": 34.4}, "structure": {"cell": {"a": 4.904, "c": 12.834}, "sites": [["Co", "3a", 0, 0, 0], ["Si", "3b", 0, 0, 0.5], ["F", "18f", 0.0376, 0.4009, 0.2427]], "relaxed_in": "r²SCAN+U (U = 2.3 eV on Co)", "starting_structure": "a calculated one from the Alexandria database"}, "ground_state": {"method": "r²SCAN+U", "program": "dft", "energy_above_hull_meV_per_atom": 0, "band_gap_eV": 4.12, "magnetic_order": "antiferromagnetic", "kind_of_order_is_decided_in_this_method": false}, "notes_on_the_results": {"notes": ["With 2% less and more volume (steps of 0.02 in ln V), and the shape and atoms relaxed, in the same magnetic order, the pressure changes by +0.72 and −0.65 GPa, which is a bulk modulus of 34.4 GPa. Each 1% of volume changes a by 0.50% and c by 0.00%.", "The r²SCAN+U gap changes by −5 meV when squeezed and by +1 meV when stretched, so dE/d ln V is 0.17 eV and dE/dP is −4.8 meV per GPa. The two sides differ, so that slope is rough.", "The least direct gap changes by −4 meV when squeezed and by +3 meV when stretched, so its dE/d ln V is 0.19 eV and its dE/dP is −5.6 meV per GPa.", "The integral of the spin density's size, which is 0.38 μB per atom, changes by +0.01% when squeezed and by −0.01% when stretched, so d ln m/d ln V is 0.00.", "A slope of under 1 eV in the volume is within the method's error, so even its sign is unsure.", "The remaining notes are on the crystal's structure and ground state.", "The magnetic order is undecided, since the lowest states are too close to rank with confidence."]}, "run_times": {"this_property": ["r²SCAN+U relaxation in a fixed cell, 5 runs (16 atoms, 256 k-points, spin-polarised): from 13 s (2 steps) to 20 s (4 steps) on 16 vCPUs (AMD EPYC), summing to 79 s.", "r²SCAN+U single point with band energies, 3 runs (16 atoms, 256 k-points, spin-polarised): from 10 s (bands at 33 k-points) to 16 s (bands at 32 k-points) on 16 vCPUs (AMD EPYC), summing to 42 s.", "Together these used 32 vCPU-minutes."]}}